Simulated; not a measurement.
{"formula": "NiTi6N3", "space_group": "P2_1/m", "property": "Bader charges", "method": {"name": "r²SCAN, with Bader's analysis of the density", "program": "our DFT code", "known_error": "In our tests on over 100 crystals, our DFT code's and VASP's mean charges of an element differed by 0.01 e in the median, and by about 0.3 e at most, in perchlorates, where our DFT code's match a calculation with all the electrons."}, "notes": ["Sites are numbered by element in the order of the structure's list, and are given only where an element's atoms differ by 0.05 e or more.", "A Bader charge is not an oxidation state: in a salt it's usually smaller, and in an alloy it also counts how the atoms share the space.", "Our own script averages the atoms' charges, and gives any maximum of the density on a bond between two like atoms of a non-metal or metalloid to those atoms.", "Electrons between the atoms, as in an electride, count as an atom's unless the density has a maximum there."], "structure": {"cell": {"a": 9.023, "b": 2.999, "c": 9.484, "beta": 110.47}, "sites": [["Ni", "2e", 0.1282, 0.25, 0.3889], ["Ti", "2e", 0.035, 0.25, 0.8714], ["Ti", "2e", 0.2704, 0.25, 0.1624], ["Ti", "2e", 0.4315, 0.25, 0.7213], ["Ti", "2e", 0.6455, 0.25, 0.5615], ["Ti", "2e", 0.659, 0.25, 0.063], ["Ti", "2e", 0.863, 0.25, 0.3706], ["N", "2e", 0.2281, 0.25, 0.7816], ["N", "2e", 0.4639, 0.25, 0.3582], ["N", "2e", 0.8521, 0.25, 0.9796]], "relaxed_in": "r²SCAN", "starting_structure": "a calculated one from the Alexandria database"}, "values": {"mean_charges_e": {"Ni": -1.75, "Ti": 1.25, "N": -1.92}, "charges_of_unlike_sites_e": {"Ti1": 1.6, "Ti2": 1.15, "Ti3": 1.0, "Ti4": 1.4, "Ti5": 1.03, "Ti6": 1.32}, "mean_basin_volumes_Å3": {"Ni": 20.4, "Ti": 10.9, "N": 11.4}}, "ground_state": {"method": "r²SCAN", "program": "our DFT code", "energy_above_hull_meV_per_atom": 72, "magnetic_order": "none"}, "run_times": {"this_property": ["Our DFT code, r²SCAN single point with Bader charges (20 atoms, 390 k-points): 34 s on 16 vCPUs (Intel Xeon)."]}}